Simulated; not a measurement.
{"material": "amorphous Si₈₈Ti₁₂ oxide", "family": "silicate glasses and oxynitrides", "design": {"base": "Si", "second": "Ti", "second_percent": 12, "third": null, "third_percent": 0, "fourth": null, "fourth_percent": 0, "nitrogen": 0}, "nominal_atomic_percent": {"O": 66.67, "Si": 29.33, "Ti": 4.0}, "method": "One cell of this glass, which learned potentials quenched from the melt and DFT then relaxed. One cell's values scatter about the glass's. Springs kept the hot anions from pairing. So fast a quench leaves more disorder than a real glass has, and the composition may really crystallise or unmix. VASP then calculated the cells in r²SCAN+rVV10 at one k-point, without spin. A cell counts as relaxed if no force is over 0.15 eV/Å. A learned potential proposes how the ions follow a strain or a field, and directions in which it slides are pinned. That can leave one cell's modulus a fifth too high. The moduli are Voigt's averages, an upper bound. Neighbours are counted within 1.32 times the cation's usual distance to its three nearest anions, and their means are over the cations. The mean bond length averages each kind of bond's median. The formation energy is from the elements' crystals and molecules, whose runs had their own cutoff and k-meshes, with no correction. The electrons' responses are plain r²SCAN's. The spectrum is of independent electrons on a finer mesh, with the empty bands raised by HSE06's shift. Tauc's line is fitted where α is 30,000 to 100,000 per cm, and no gap is given where it ends well below the cells' lowest transitions. The index is at 633 nm, from ε∞ in a finite field, with that spectrum's dispersion.", "check_against_measurements": {"summary": "Against measurements on dense films and bulk glasses of oxides and oxynitrides, this method's mean error, and its root-mean-square error in a change, were: density 1% low and 5% (45 cases); Young's modulus 18% low and 21% (29 cases); index 1% high and 3% (34 cases); dielectric constant κ 3% low and 37% (76 cases); Tauc gap 13% low and 23% (31 cases, and 1 with no value). Over amorphous materials of all sorts, they were 1% high and 2% for 50 bond lengths, and 1% high and 13% for 53 coordination numbers. No formation energy or thermal conductivity was compared.", "properties": {"density": {"bar": "met", "least_change_taken_as_resolved": "12%"}, "Young's modulus": {"bar": "missed, with an error in a change of 21% (23% among films), against a bar of 11% and 64% for predicting no change", "least_change_taken_as_resolved": "26%"}, "refractive index": {"bar": "missed, with an error in a change of 4.1% among films, against a bar of 3.5% and 19% for predicting no change", "least_change_taken_as_resolved": "7%"}, "dielectric constant κ": {"bar": "missed, with an error in a change of 37% (45% among films), against a bar of 15% and 90% for predicting no change", "least_change_taken_as_resolved": "57%"}, "Tauc gap": {"bar": "missed, with an error in a change of 23%, against a bar of 9% and 39% for predicting no change", "least_change_taken_as_resolved": "26%"}, "mean bond length": {"bar": "missed, with an error in a change of 2.7% among films, against a bar of 2% and 22% for predicting no change", "least_change_taken_as_resolved": "4%"}, "mean coordination number": {"bar": "missed, with an error in a change of 13% (15% among films), against a bar of 10% and 69% for predicting no change", "least_change_taken_as_resolved": "17%"}}}, "atoms_in_the_cell": {"O": 66, "Si": 29, "Ti": 4}, "density_g_per_cm3": 2.415, "youngs_modulus_gpa": 66.761, "mean_coordination": 4.061, "mean_bond_length_angstrom": 1.649, "formation_energy_ev_per_atom": -2.995, "static_dielectric_constant": 4.644, "refractive_index": 1.556, "tauc_gap_ev": 5.344, "bulk_modulus_gpa": 39.406, "shear_modulus_gpa": 27.414, "electronic_dielectric_constant": 2.381, "hse06_gap_between_levels_at_gamma_ev": 5.127, "failures": [], "structure_from_the_learned_potential": {"cubic_cell_side_angstrom": 11.245, "positions_angstrom": {"O": [[4.797, 7.577, 2.516], [7.838, 1.447, 10.466], [3.963, 6.123, 9.23], [11.21, 0.632, 3.768], [5.294, 0.865, 9.876], [8.064, 3.371, 8.767], [1.964, 4.532, 6.053], [10.787, 11.13, 1.083], [5.554, 5.827, 0.801], [6.846, 8.093, 0.789], [4.25, 5.829, 6.342], [1.063, 0.803, 6.301], [6.959, 10.191, 10.484], [10.329, 0.353, 9.688], [1.895, 0.501, 2.052], [4.523, 3.722, 8.104], [9.622, 9.233, 10.913], [11.039, 2.342, 1.879], [4.455, 3.999, 10.637], [3.369, 5.354, 3.937], [4.468, 1.295, 3.018], [3.151, 10.695, 10.569], [2.176, 4.21, 9.208], [0.312, 5.613, 4.336], [11.21, 7.283, 1.125], [3.678, 1.387, 7.045], [8.33, 6.023, 7.642], [7.336, 7.834, 9.319], [10.622, 8.314, 5.588], [0.163, 2.968, 5.013], [0.444, 2.315, 8.286], [7.113, 3.99, 11.041], [0.366, 4.705, 0.952], [5.713, 9.971, 5.226], [8.183, 9.404, 6.341], [3.918, 8.09, 5.08], [10.448, 10.464, 7.139], [10.474, 4.918, 6.526], [3.462, 10.318, 3.647], [1.016, 6.592, 10.326], [6.218, 0.751, 1.103], [6.332, 7.515, 5.94], [9.737, 7.396, 3.111], [2.834, 1.777, 9.434], [8.097, 3.829, 6.212], [4.575, 8.099, 7.654], [5.013, 8.378, 10.236], [0.871, 2.544, 10.843], [4.354, 3.39, 5.551], [2.631, 8.452, 9.237], [9.478, 6.553, 10.056], [3.811, 1.646, 0.613], [9.721, 8.179, 8.096], [1.648, 7.865, 3.492], [2.469, 6.26, 1.402], [8.571, 6.11, 5.006], [7.621, 8.523, 3.989], [0.71, 9.638, 10.38], [8.978, 1.521, 7.265], [9.617, 3.314, 11.029], [7.231, 6.344, 2.713], [3.183, 10.311, 6.168], [2.361, 1.535, 4.338], [5.524, 3.308, 1.697], [1.885, 10.851, 8.308], [6.299, 2.141, 7.042]], "Si": [[7.825, 2.679, 7.319], [3.766, 4.532, 9.276], [4.106, 9.718, 4.996], [0.29, 0.823, 2.158], [2.125, 9.91, 9.61], [5.067, 1.77, 1.622], [6.592, 8.62, 10.525], [8.877, 5.241, 6.335], [0.824, 1.515, 4.843], [10.586, 10.501, 10.847], [3.764, 0.944, 10.423], [3.036, 0.582, 3.211], [6.964, 8.92, 5.399], [2.504, 0.277, 6.96], [1.05, 6.136, 0.636], [4.771, 7.324, 6.272], [3.464, 4.74, 5.427], [8.284, 7.055, 3.707], [8.188, 3.031, 10.337], [4.74, 2.625, 6.942], [5.665, 4.294, 0.415], [1.528, 2.737, 9.393], [4.056, 7.716, 9.131], [11.041, 3.267, 0.547], [0.427, 4.501, 5.506], [6.601, 0.471, 10.783], [6.105, 7.009, 1.74], [9.748, 9.084, 6.735], [8.675, 7.115, 8.774]], "Ti": [[3.13, 6.895, 2.972], [10.756, 7.709, 10.674], [11.236, 7.389, 4.103], [10.536, 0.848, 7.935]]}}, "structure_relaxed_by_dft": {"cubic_cell_side_angstrom": 11.233, "positions_angstrom": {"O": [[4.792, 7.591, 2.534], [7.823, 1.46, 10.451], [3.968, 6.123, 9.217], [11.187, 0.618, 3.767], [5.278, 0.873, 9.86], [8.092, 3.365, 8.746], [1.968, 4.506, 6.053], [10.765, 11.113, 1.082], [5.54, 5.836, 0.806], [6.84, 8.099, 0.796], [4.245, 5.815, 6.343], [1.055, 0.796, 6.295], [6.958, 10.19, 10.458], [10.313, 0.365, 9.676], [1.886, 0.496, 2.048], [4.517, 3.715, 8.099], [9.6, 9.215, 10.88], [11.035, 2.344, 1.884], [4.435, 4.001, 10.635], [3.365, 5.355, 3.934], [4.466, 1.295, 3.025], [3.137, 10.694, 10.574], [2.168, 4.218, 9.193], [0.324, 5.608, 4.341], [11.222, 7.306, 1.109], [3.676, 1.379, 7.041], [8.311, 6.013, 7.635], [7.333, 7.819, 9.32], [10.599, 8.287, 5.581], [0.152, 2.962, 5.011], [0.441, 2.316, 8.26], [7.089, 4.003, 11.0], [0.366, 4.718, 0.96], [5.708, 9.949, 5.221], [8.178, 9.381, 6.362], [3.906, 8.071, 5.072], [10.467, 10.434, 7.146], [10.468, 4.912, 6.536], [3.46, 10.301, 3.635], [1.019, 6.582, 10.301], [6.201, 0.752, 1.095], [6.33, 7.493, 5.919], [9.744, 7.354, 3.084], [2.817, 1.781, 9.425], [8.092, 3.815, 6.195], [4.576, 8.097, 7.64], [5.009, 8.38, 10.226], [0.855, 2.556, 10.825], [4.362, 3.377, 5.541], [2.628, 8.449, 9.231], [9.472, 6.521, 10.057], [3.8, 1.66, 0.619], [9.727, 8.147, 8.1], [1.652, 7.872, 3.488], [2.485, 6.263, 1.395], [8.573, 6.1, 5.003], [7.65, 8.517, 3.995], [0.699, 9.636, 10.367], [8.973, 1.496, 7.238], [9.594, 3.33, 11.044], [7.218, 6.342, 2.719], [3.172, 10.293, 6.157], [2.351, 1.531, 4.332], [5.527, 3.314, 1.698], [1.876, 10.844, 8.303], [6.297, 2.129, 7.046]], "Si": [[7.828, 2.662, 7.304], [3.76, 4.533, 9.266], [4.099, 9.7, 4.987], [0.281, 0.818, 2.158], [2.118, 9.906, 9.607], [5.06, 1.778, 1.629], [6.589, 8.619, 10.517], [8.869, 5.229, 6.333], [0.812, 1.508, 4.838], [10.559, 10.493, 10.83], [3.75, 0.956, 10.417], [3.032, 0.579, 3.205], [6.969, 8.907, 5.398], [2.498, 0.272, 6.952], [1.064, 6.139, 0.63], [4.768, 7.309, 6.26], [3.465, 4.727, 5.421], [8.29, 7.041, 3.703], [8.181, 3.043, 10.324], [4.739, 2.615, 6.938], [5.652, 4.303, 0.414], [1.514, 2.746, 9.376], [4.055, 7.716, 9.118], [11.027, 3.277, 0.557], [0.428, 4.491, 5.511], [6.589, 0.48, 10.764], [6.094, 7.015, 1.747], [9.748, 9.063, 6.742], [8.668, 7.092, 8.776]], "Ti": [[3.124, 6.896, 2.975], [10.747, 7.7, 10.648], [11.232, 7.377, 4.099], [10.532, 0.845, 7.92]]}}, "run_times": ["melt and quench on the learned potential PET-MAD-S 1.6 (with VASP's single points, to correct its pressure), 6 runs (99 atoms): 4,666 to 8,478 s each on 4 vCPUs (AMD EPYC).", "r²SCAN+rVV10 relaxation in VASP, 6 runs (99 atoms): 265 to 2,709 s each on 16 vCPUs (AMD EPYC, Intel Xeon).", "r²SCAN response to a field in VASP, 4 runs (99 atoms): 759 to 1,898 s each on 16 vCPUs (AMD EPYC, Intel Xeon).", "r²SCAN response to a field in VASP (again, by damped steps, as the Born charges had missed their sum rule), 4 runs (99 atoms): 1,557 to 2,260 s each on 16 vCPUs (AMD EPYC, Intel Xeon).", "r²SCAN+rVV10 force constants in VASP, 4 runs (99 atoms): 568 to 784 s each on 16 vCPUs (AMD EPYC, Intel Xeon).", "r²SCAN+rVV10 elastic constants in VASP, 6 runs (99 atoms): 838 to 3,822 s each on 16 vCPUs (AMD EPYC, Intel Xeon).", "HSE06 levels in VASP, 4 runs (99 atoms): 162 to 326 s each on 16 vCPUs (AMD EPYC, Intel Xeon).", "r²SCAN optical spectrum in VASP, 4 runs (99 atoms): 366 to 592 s each on 16 vCPUs (AMD EPYC, Intel Xeon)."]}